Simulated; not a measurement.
{"formula": "FrCoPO4", "space_group": "Pna2_1", "property": "magnetic ordering temperature, exchange couplings and magnons", "method": {"name": "r²SCAN+U (U = 2.3 eV on Co) fit to collinear orders' energies, with a classical Monte Carlo", "program": "The DFT code and UppASD 6.0.2", "known_error": "On oxides and fluorides with a U it was mostly too low, and came within a quarter of the measured ordering temperature for 7 of 9 in our first test but only 1 of 11 in a second, where it gave 0.1 to 2 times the measured one, and it was far too high for a ferromagnetic iodide."}, "notes": ["These values belong to the calculated collinear order, which may well not be the real one, and another order would have others.", "The couplings are from the energies of collinear orders, with the relaxed crystal held. 15 runs were made, in cells of up to 56 atoms. The k-meshes have 12 to 27 points.", "The model leaves out anisotropy, which can hold a collinear order against a small gain.", "The Curie–Weiss temperature is much rougher than an ordering temperature, and can have the wrong sign where couplings compete.", "A coupling's neighbours are the number of such pairs that an atom of its first site has, on average.", "With the same couplings, quantum spins S would have mean-field and Curie–Weiss temperatures (S + 1)/S times as large as these classical ones.", "With a U the couplings and magnons may still be too strong. Classical spins order too low, which can hide that in the temperature.", "The values leave out spin–orbit coupling.", "The remaining notes are on the crystal's structure and ground state.", "Nearly all the compounds of Fr from which the hull is built are copies of like elements' compounds, so a missing competing phase is likelier than usual.", "In our tests on oxides, the gap in r²SCAN with a U missed measured ones by 0.5 eV on average, and was about as often too wide as too narrow.", "r²SCAN+U can choose the wrong magnetic order, or give one to a crystal that really has none."], "caution": "Some of these results are doubtful; see the notes after them.", "structure": {"cell": {"a": 9.535, "b": 9.413, "c": 5.469}, "sites": [["Fr", "4a", 0.0034, 0.2001, 0], ["Co", "4a", 0.1708, 0.5838, 0.0065], ["P", "4a", 0.1911, 0.4108, 0.5068], ["O", "4a", 0.0318, 0.3907, 0.5106], ["O", "4a", 0.2383, 0.7735, 0.0957], ["O", "4a", 0.235, 0.5336, 0.6782], ["O", "4a", 0.2416, 0.4456, 0.2449]], "relaxed_in": "r²SCAN+U (U = 2.3 eV on Co)", "starting_structure": "a guess, made by putting other elements into another crystal's structure, with its cell estimated from like compounds, by learned potentials and a fit to DFT's volumes"}, "values": {"neel_temperature_K": null, "mean_field_temperature_K": null, "curie_weiss_temperature_K": -7.7, "model_keeps_the_order": false, "magnon_bandwidth_meV": null, "mean_spins_with_what_they_induce_μB": {"Co": 3.0}, "chief_couplings": [{"pair": "Co–Co", "distance_Å": 4.54, "neighbours": 2, "spins": "opposed", "J_meV": -0.46}, {"pair": "Co–Co", "distance_Å": 5.47, "neighbours": 2, "spins": "parallel", "J_meV": -0.13}, {"pair": "Co–Co", "distance_Å": 5.65, "neighbours": 2, "spins": "parallel", "J_meV": -0.11}, {"pair": "Co–Co", "distance_Å": 5.65, "neighbours": 2, "spins": "parallel", "J_meV": -0.05}, {"pair": "Co–Co", "distance_Å": 5.7, "neighbours": 2, "spins": "opposed", "J_meV": -0.25}, {"pair": "Co–Co", "distance_Å": 7.89, "neighbours": 2, "spins": "opposed", "J_meV": 0.0}]}, "ground_state": {"method": "r²SCAN+U", "program": "dft", "energy_above_hull_meV_per_atom": 0, "magnetic_order": "antiferromagnetic"}, "notes_on_the_results": {"notes": ["They are fitted to E = −Σ J e·e over pairs of unit vectors, so a positive J favours parallel spins. There are 7 couplings, out to 7.9 Å, which take in those of longer bonds. Of the couplings, 1 is too small to tell from none, and taken as none. The fit has no separate term for 2 bonds within that reach, the shortest at 7.90 Å, so their couplings are either missing or taken in by others. The fit misses the energies by 0.00 meV per spin, where those energies span 1.4 meV per spin.", "All of one atom's couplings add up to: Co +0.83 meV. In such a sum each counts as positive where it favours this order. In the model, parallel spins lie 1.4 meV per spin above this order, with the structure held.", "Cooled in UppASD, the model ends in a spiral or canted state, 0.05 meV per spin below this order. That gain is 10.0% of the cooled state's energy. In that state the Co–Co pairs at 4.54 Å that are opposed in this order have a mean cosine of −0.59, and the Co–Co pairs at 5.47 Å that are parallel in this order have a mean cosine of −0.31.", "In a classical Monte Carlo (UppASD) the cooled state orders at 1.1 K, against 3.6 K in mean field. Since that state isn't the collinear order that was calculated, neither of its temperatures is given as a value."]}, "run_times": {"this_property": ["r²SCAN+U single point, 14 runs (spin-polarised): from 33 s (28 atoms, 24 k-points) to 2.3 min (56 atoms, 3×3×3 k-mesh) on 16 vCPUs (AMD EPYC), summing to 19 min.", "r²SCAN+U single point (28 atoms, 24 k-points, spin-polarised): 1.7 min on 4 vCPUs (AMD EPYC).", "UppASD, classical Heisenberg Monte Carlo temperature scan with the model's ground state (4 spins and 24 couplings per cell, supercells of some thousands of spins): 19 s on 16 vCPUs (Intel Xeon).", "Together these used 5.2 vCPU-hours."]}}